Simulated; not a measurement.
{"formula": "Ca4LaAg5", "space_group": "P4/mmm", "property": "Bader charges", "method": {"name": "r²SCAN, with Bader's analysis of the density", "program": "our DFT code", "known_error": "In our tests on over 100 crystals, our DFT code's and VASP's mean charges of an element differed by 0.01 e in the median, and by about 0.3 e at most, in perchlorates, where our DFT code's match a calculation with all the electrons."}, "notes": ["A Bader charge is not an oxidation state: in a salt it's usually smaller, and in an alloy it also counts how the atoms share the space.", "Our own script averages the atoms' charges, and gives any maximum of the density on a bond between two like atoms of a non-metal or metalloid to those atoms.", "Electrons between the atoms, as in an electride, count as an atom's unless the density has a maximum there."], "structure": {"cell": {"a": 3.69, "c": 18.767}, "sites": [["Ca", "2g", 0, 0, 0.2048], ["Ca", "2g", 0, 0, 0.4021], ["La", "1a", 0, 0, 0], ["Ag", "1d", 0.5, 0.5, 0.5], ["Ag", "2h", 0.5, 0.5, 0.1054], ["Ag", "2h", 0.5, 0.5, 0.3041]], "relaxed_in": "r²SCAN", "starting_structure": "a calculated one from the Alexandria database"}, "values": {"mean_charges_e": {"Ca": 1.34, "La": 1.27, "Ag": -1.32}, "mean_basin_volumes_Å3": {"Ca": 15.2, "La": 24.7, "Ag": 34.0}}, "ground_state": {"method": "r²SCAN", "program": "our DFT code", "energy_above_hull_meV_per_atom": 30, "magnetic_order": "none"}, "run_times": {"this_property": ["Our DFT code, r²SCAN single point with Bader charges (10 atoms, 507 k-points): 28 s on 4 vCPUs (AMD EPYC)."]}}